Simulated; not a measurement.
{"formula": "Ba2LaF8", "space_group": "I4/mmm", "property": "Bader charges", "method": {"name": "r²SCAN, with Bader's analysis of the density", "program": "our DFT code", "known_error": "In our tests on over 100 crystals, our DFT code's and VASP's mean charges of an element differed by 0.01 e in the median, and by about 0.3 e at most, in perchlorates, where our DFT code's match a calculation with all the electrons."}, "notes": ["Sites are numbered by element in the order of the structure's list, and are given only where an element's atoms differ by 0.05 e or more.", "A Bader charge is not an oxidation state: in a salt it's usually smaller, and in an alloy it also counts how the atoms share the space.", "Our own script averages the atoms' charges, and gives any maximum of the density on a bond between two like atoms of a non-metal or metalloid to those atoms.", "Electrons between the atoms, as in an electride, count as an atom's unless the density has a maximum there.", "The remaining notes are on the crystal's structure and ground state.", "r²SCAN can give a metal moments that are too large, or that the real one lacks, and can choose the wrong order."], "caution": "The crystal's structure or ground state is in some doubt; see the notes after the results.", "values": {"mean_charges_e": {"Ba": 1.74, "La": 2.39, "F": -0.73}, "charges_of_unlike_sites_e": {"F1": -0.72, "F2": -0.6, "F3": -0.81}, "mean_basin_volumes_Å3": {"Ba": 22.1, "La": 17.5, "F": 13.5}}, "structure": {"cell": {"a": 4.148, "c": 19.766}, "sites": [["Ba", "4e", 0, 0, 0.3337], ["La", "2a", 0, 0, 0], ["F", "4d", 0, 0.5, 0.25], ["F", "4e", 0, 0, 0.1555], ["F", "8g", 0, 0.5, 0.0654]], "relaxed_in": "r²SCAN", "starting_structure": "a calculated one from the Alexandria database"}, "ground_state": {"method": "r²SCAN", "program": "our DFT code", "energy_above_hull_meV_per_atom": 54, "magnetic_order": "ferromagnetic"}, "notes_on_the_results": {"notes": ["The remaining notes are on the crystal's structure and ground state.", "A distortion to a lower symmetry strains the crystal by up to 2.1% and shifts atoms by up to 0.09 Å, which is averaged out in the structure that is given.", "The ground state's Fermi level lies about 0.2 eV below a gap of about 6.1 eV, with 1 hole between them for every 11 atoms. The crystal's carriers and moments are those of holes in its anions' p bands. A functional without exact exchange spreads such holes too far, and so can a hybrid on the same symmetric structure. A real crystal would probably trap them, on single anions or in bonds between two, and not be a magnetic metal."]}, "run_times": {"this_property": ["Our DFT code, r²SCAN single point with Bader charges (22 atoms, 288 k-points, spin-polarised): 89 s on 16 vCPUs (AMD EPYC)."]}}